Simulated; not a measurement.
{"formula": "BaCuScTe2Se", "space_group": "Cmcm", "property": "point defect", "of": {"defect": "La on Ba's site"}, "method": {"name": "DD-RSH-CAM supercell at one k-point, with the atoms held where r²SCAN+rVV10 left them after a search in PBEsol, and corrected for its size", "program": "VASP 6.6.1, with our DFT code for the band gap and the permittivities, and pydefect 0.10.1 for the correction", "known_error": "Seventeen donors' levels were 0.19 eV from measured ones on average, but the six deeper than 0.1 eV were 0.4 off and the worst 1.7."}, "notes": ["Charges from +1 to −1 were calculated, in a supercell of 48 atoms whose images lie 9.6 Å apart. There, at one mean-value k-point, away from Γ, VASP relaxed ten defect structures with PBEsol, and then, with r²SCAN+rVV10, the best at each charge that the defect held. A relaxation stops, often at its first step in the second functional, once it is predicted to gain under 4 meV more in the first or 8 meV in the second, and that gain is counted. One that runs out of steps may have up to 50 meV left. The size correction (after Kumagai and Oba) uses a static permittivity of 15 to 25 by axis.", "Only the nearest neighbours are listed, so longer bonds may be left out.", "A shallow level's depth isn't the hybrid's own, since the model takes its mass and permittivity from the study in r²SCAN.", "The remaining notes are on the crystal's structure and ground state.", "r²SCAN+rVV10 puts Cu's and Ag's filled d levels too high, so such a compound's gap is typically 0.6 to 1.1 eV too narrow, and can close.", "With spin–orbit coupling a gap in r²SCAN+rVV10 is usually too narrow, so it needn't be nearer the real one than the gap without."], "caution": "Some of these results are doubtful; see the notes after them.", "values": {"host_band_gap_eV": 1.22, "stable_charges": [1, 0], "further_charges_may_be_stable": true, "transition_levels": [{"charges": "+1/0", "above_valence_band_eV": 1.21, "below_conduction_band_eV": 0.02, "kind": "shallow donor"}]}, "structure": {"cell": {"a": 4.225, "b": 14.522, "c": 10.556}, "sites": [["Ba", "4c", 0, 0.2656, 0.25], ["Cu", "4c", 0, 0.5277, 0.25], ["Sc", "4a", 0, 0, 0], ["Te", "8f", 0, 0.3652, 0.5535], ["Se", "4c", 0, 0.9393, 0.25]], "relaxed_in": "r²SCAN+rVV10", "starting_structure": "a calculated one from the Open Quantum Materials Database"}, "ground_state": {"method": "r²SCAN+rVV10", "program": "our DFT code", "energy_above_hull_meV_per_atom": 4, "magnetic_order": "none"}, "notes_on_the_results": {"notes": ["VASP then ran DD-RSH-CAM on two of the defect's structures and on the perfect cell, with the atoms held. Those are the states that were stable in r²SCAN or might become so, with any other spin that lay lowest in PBEsol but that neither of the two could hold, and the hybrid hasn't tested any other charge. The valence-band top is the perfect cell's highest level, moved by r²SCAN's step from its k-point to the true top, and the gap of 1.2 eV is DD-RSH-CAM's by our DFT code. These values leave out spin–orbit coupling, which narrows the ground state's gap by 0.14 eV. DD-RSH-CAM's share of exact exchange falls from 100% at short range to 11% at long range, which is the inverse of the crystal's electronic permittivity, and is half way between at 0.4 Å. In our tests DD-RSH-CAM gives Cu₂O its measured gap, but makes those of CuCl, CuBr and CuI 0.5 to 0.8 eV too wide.", "As the Fermi level rises through the gap, the defect's charge goes from +1 to 0. (+1/0) is shallow: no deeper state of its electron was found, and a hydrogen-like model with a calculated band mass of 0.5 free-electron masses binds it by roughly 0.018 eV. No negative state was found to be stable in the gap.", "Counting from the valence-band top, the study from r²SCAN+rVV10's energies, in HSE06's gap of 1.0 eV, has (+1/0) shallow, about 0.018 eV from the conduction-band bottom by a hydrogen-like model.", "At a charge of +1, it has 2 Se at 3.14 Å, 6 Te at 3.41 to 3.47 Å and 1 Cu at 3.67 Å, where Ba had 2 Se at 3.29 Å, 6 Te at 3.52 Å and 1 Cu at 3.81 Å.", "In DD-RSH-CAM some of the charge is in a band at a charge of 0, so that state is left out.", "Where La has a partly filled d or f shell, its levels are less sure, since its structures and spins come from semilocal functionals, and a hybrid too can misplace such a shell. At a charge of −1 the extra electrons spread widely from each of the search's usual starting structures that settled in PBEsol, whose conduction band lies too low. So four distorted starting structures were relaxed again at a k-point where that band lies 0.43 eV higher. None gave a settled structure with those electrons localised in the gap. A DX centre isn't ruled out.", "These further numbers aren't settled. A state at a charge of 0 isn't counted, since some of the charge is in a band. If it is counted, then by DD-RSH-CAM's own states, at +1 and 0, (+1/0) lies 0.14 eV inside the conduction band. The energy of so spread an electron depends on the cell. At its one k-point, the perfect crystal's lowest empty level lies 0.47 eV above the conduction-band bottom, and the electron gains up to 0.18 eV by exchange with itself."]}, "run_times": {"this_property": ["Our DFT code, r²SCAN DFPT permittivity and Born charges with their ground state (12 atoms, 96 k-points, 324-point k-mesh for the density and further k-points of its own for the field's response): 2.6 min on 16 vCPUs (AMD EPYC).", "Our DFT code, RPA@r²SCAN dielectric matrix at one q-point with its ground state (12 atoms, 3 k-points, 1,351 empty bands, 150 eV screening cutoff): 31 s on 16 vCPUs (AMD EPYC).", "Our DFT code, DD-RSH-CAM single point (12 atoms, 81 k-points): 2.6 min on 16 vCPUs (AMD EPYC).", "Our DFT code, DD-RSH-CAM's screened stand-in single point with band energies (12 atoms, 81 k-points, bands at 1 k-point): 3.5 min on 16 vCPUs (AMD EPYC).", "Our DFT code, r²SCAN single point, 2 runs (12 atoms): 16 s (48 k-points) and 30 s (144 k-points) on 4 vCPUs (AMD EPYC).", "Our DFT code, r²SCAN single point with band energies (12 atoms, 96 k-points, bands at 99 k-points): 16 s on 16 vCPUs (AMD EPYC).", "Our DFT code, r²SCAN single point with band energies (12 atoms, 96 k-points, bands at 8 k-points): 22 s on 4 vCPUs (AMD EPYC).", "Our DFT code, HSE06 single point with band energies (12 atoms, 81 k-points, bands at 1 k-point): 3.4 min on 16 vCPUs (AMD EPYC).", "Our DFT code, HSE06 single point (12 atoms, 81 k-points): 3.7 min on 16 vCPUs (AMD EPYC).", "Our DFT code, r²SCAN single point with band energies (12 atoms, 81 k-points, bands at 4 k-points): 14 s on 4 vCPUs (Intel Xeon).", "Our DFT code, r²SCAN DFPT Γ-point phonons, permittivity and Born charges with their ground state (12 atoms, 96 k-points, 324-point k-mesh for the density and further k-points of its own for the field's response): 3.1 min on 16 vCPUs (AMD EPYC).", "pydefect, finite-size charge corrections, 10 runs: 2 to 3 s each on 4 vCPUs (AMD EPYC), summing to 22 s.", "Its runs, timed or not, include those on the perfect crystal, and the semilocal search for the defect's structures."]}}